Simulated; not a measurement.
{"material": "amorphous Hf₀.₆Al₀.₄O₁.₈ on monolayer MoTe₂", "family": "amorphous insulators on monolayer channels", "design": {"channel": "MoTe2", "host": "Hf", "guest": "Al", "share": 0.4, "nitrogen": 0}, "what": "one periodic stack of amorphous Hf₀.₆Al₀.₄O₁.₈ and monolayer MoTe₂, with two interfaces", "formula": "Al20Hf30Mo12H8O94Te24", "method": "A stack is periodic, with one perfect trigonal prismatic sheet of 12 formula units between the two faces of a film of the insulator. The film was melted and quenched alone by the learned potential PET-MAD, with every mass set to 25 u, and four hydrogens on each face, which extra anions balance (two H₂O in an oxide). Restraints kept it within 21 Å, the anions apart, and each hydrogen on an anion near its face. That potential, with D3's dispersion, laid the sheet on the film and set the stack's height. Then r²SCAN+rVV10 relaxed its atoms for up to about eight steps at Γ, and r²SCAN at one other k-point lined up the sheet and the film's middle by the potentials at their atoms. The insulator's edges are medians over 6 cells of the glass alone, which PET-MAD quenched and r²SCAN relaxed. They are from PBE0 with 1/ε∞ of exact exchange, in one snapshot of PET-MAD's zero-point and 300 K vibrations. The sheet is cut from the 2H crystal, as r²SCAN+rVV10 relaxes that. Its edges are the free sheet's in HSE06, each moved as spin–orbit coupling moves r²SCAN's. The code is our DFT code, but for the crystal, the spin–orbit shifts and the glass's ε∞, which are VASP's.", "check_against_measurements": {"summary": "This method failed its check, against 20 barriers for holes by photoemission on MoS₂ and WS₂ of one or more layers. A change of insulator was 1.31 eV off (root mean square), where 0.5 was allowed and predicting no change gives 1.28. The values were 1.0 eV off, and the worst, one each of TiO₂ and ZnO, 2.5 eV. Three changes of channel on silica were 0.95 eV off, against 0.57. Six conduction edges by internal photoemission were from 0.4 eV too low to 1.4 eV too high. These figures are from before hydrogen was tethered to the anions in the melt. The channel's gap, which the barrier for electrons subtracts, is unchecked, as are the density, the permittivity and the bonds.", "properties": {}}, "caveats": ["The barriers rest on the dipoles of the film's faces, which the potential and the assumed amount of hydrogen set, and the standard errors leave that out. The potential feels no long-range field, and nothing keeps a film unpolarised. So a stack's barriers are for the film's middle, between faces whose own can differ by 2 eV. An insulator that is grown on a sheet may meet it quite differently, and its screening of the sheet's gap isn't included.", "A stack has a gap if r²SCAN gives it over 0.3 eV at its one k-point. The others are averaged in, and the mean is unsound if they are the majority.", "By our own rule, a cell is partly crystallised if its cations' strongest Bragg peak is over half a perfect crystal's. Glassy ones have 0.15 to 0.4 of it, and some lie between.", "The hybrid's gaps of these glasses can miss those of real films by about 2 eV either way. Silica's is 9.9 eV against a measured 8.9 (Afanas'ev and Stesmans, 2000).", "The quick quench leaves defects in some films, such as molecules of water, or silicon with under four anions."], "this_stack": {"electron_barrier_ev": 2.282, "hole_barrier_ev": 2.926, "r2scan_gap_at_one_k_point_ev": 1.509}, "mean_of_all_stacks": {"electron_barrier_ev": 1.986, "hole_barrier_ev": 3.224, "percent_with_a_gap": 100.0}, "partly_crystallised": false, "strongest_bragg_peak_of_the_cations": 0.269, "closest_pair_across_without_hydrogen": {"atoms": "Te–O", "angstrom": 2.97}, "hydrogens_on_no_anion": 0, "oxygens_with_two_or_more_hydrogens": 0, "quench_ps": 14.7, "structure_from_learned_potential": {"lattice_angstrom": [[12.271, 0.0, 0.0], [-6.135, 10.627, 0.0], [0.0, 0.0, 25.053]], "sites_fractional": [["Mo", 0.1509, 0.6511, 0.0643], ["Te", 0.8183, 0.3192, 0.992], ["Te", 0.8171, 0.3177, 0.1354], ["Mo", 0.3185, 0.9847, 0.0649], ["Te", 0.9834, 0.6514, 0.9932], ["Te", 0.9839, 0.6507, 0.1357], ["Mo", 0.1521, 0.1529, 0.0641], ["Te", 0.8162, 0.8174, 0.9941], ["Te", 0.8173, 0.8197, 0.1358], ["Mo", 0.3184, 0.4856, 0.0644], ["Te", 0.9856, 0.152, 0.9917], ["Te", 0.9851, 0.1527, 0.1353], ["Mo", 0.4853, 0.8182, 0.0649], ["Te", 0.1521, 0.4851, 0.992], ["Te", 0.1507, 0.4848, 0.1357], ["Mo", 0.4828, 0.3175, 0.0632], ["Te", 0.1529, 0.9854, 0.9936], ["Te", 0.1519, 0.9859, 0.1361], ["Mo", 0.6497, 0.651, 0.0652], ["Te", 0.3171, 0.3195, 0.9915], ["Te", 0.3184, 0.3185, 0.1357], ["Mo", 0.8181, 0.9866, 0.0641], ["Te", 0.4847, 0.6517, 0.9931], ["Te", 0.4842, 0.6515, 0.1368], ["Mo", 0.6512, 0.1514, 0.0633], ["Te", 0.3185, 0.8176, 0.9933], ["Te", 0.3174, 0.8171, 0.1362], ["Mo", 0.8166, 0.4844, 0.0642], ["Te", 0.4831, 0.1506, 0.9922], ["Te", 0.4856, 0.1526, 0.1351], ["Mo", 0.9847, 0.8187, 0.065], ["Te", 0.6503, 0.4854, 0.9925], ["Te", 0.6478, 0.4814, 0.1351], ["Mo", 0.9848, 0.3187, 0.0636], ["Te", 0.6508, 0.9835, 0.9916], ["Te", 0.6517, 0.9861, 0.1357], ["Hf", 0.6253, 0.9553, 0.8364], ["O", 0.4331, 0.6621, 0.5254], ["Hf", 0.6224, 0.245, 0.4578], ["O", 0.1144, 0.2971, 0.3997], ["O", 0.7144, 0.3365, 0.6218], ["Hf", 0.0952, 0.8052, 0.8044], ["O", 0.9938, 0.881, 0.8888], ["O", 0.819, 0.7821, 0.6571], ["O", 0.7959, 0.6349, 0.2296], ["O", 0.2112, 0.9751, 0.7733], ["O", 0.6087, 0.337, 0.7143], ["Hf", 0.2184, 0.912, 0.6864], ["O", 0.4077, 0.3158, 0.3586], ["Al", 0.7582, 0.9466, 0.7175], ["O", 0.5901, 0.4617, 0.5544], ["O", 0.369, 0.6242, 0.6853], ["O", 0.6858, 0.3035, 0.3775], ["Hf", 0.0343, 0.4654, 0.8088], ["O", 0.5824, 0.0742, 0.866], ["Hf", 0.4821, 0.6587, 0.3821], ["Al", 0.4965, 0.4467, 0.6208], ["O", 0.7517, 0.3438, 0.5141], ["O", 0.3917, 0.9131, 0.4791], ["O", 0.4539, 0.2688, 0.6192], ["Hf", 0.5201, 0.2388, 0.3388], ["Hf", 0.9026, 0.8924, 0.481], ["O", 0.6594, 0.6028, 0.7691], ["Hf", 0.7652, 0.6663, 0.4007], ["O", 0.4018, 0.2704, 0.7808], ["O", 0.6794, 0.7656, 0.3699], ["Hf", 0.3319, 0.9651, 0.5451], ["O", 0.8281, 0.5996, 0.3387], ["Al", 0.0934, 0.3607, 0.5997], ["O", 0.277, 0.5927, 0.3596], ["O", 0.8317, 0.6239, 0.5856], ["O", 0.9175, 0.1928, 0.4601], ["O", 0.2734, 0.117, 0.5553], ["O", 0.2509, 0.774, 0.6917], ["O", 0.1498, 0.3098, 0.6569], ["Hf", 0.5449, 0.1791, 0.6595], ["O", 0.487, 0.806, 0.8109], ["O", 0.912, 0.1236, 0.7101], ["Al", 0.4989, 0.4655, 0.3243], ["O", 0.9138, 0.7528, 0.8036], ["O", 0.8565, 0.8935, 0.7507], ["Hf", 0.4356, 0.2815, 0.5308], ["O", 0.0388, 0.072, 0.6359], ["O", 0.5002, 0.8094, 0.6232], ["Al", 0.6083, 0.9807, 0.6027], ["O", 0.7232, 0.7832, 0.5651], ["O", 0.2108, 0.1334, 0.6948], ["O", 0.7831, 0.5069, 0.4335], ["O", 0.0372, 0.5877, 0.4093], ["O", 0.0821, 0.6439, 0.7796], ["Hf", 0.0951, 0.2162, 0.4767], ["O", 0.4454, 0.5666, 0.3108], ["O", 0.1415, 0.2673, 0.7561], ["O", 0.7344, 0.9617, 0.6455], ["Hf", 0.0384, 0.6007, 0.6995], ["Al", 0.5668, 0.7567, 0.5646], ["O", 0.9568, 0.3654, 0.3766], ["O", 0.0598, 0.0474, 0.4637], ["Al", 0.7983, 0.2954, 0.5765], ["O", 0.7034, 0.8386, 0.8486], ["Hf", 0.8668, 0.4689, 0.3745], ["O", 0.6057, 0.9085, 0.5383], ["O", 0.1295, 0.2591, 0.5578], ["O", 0.4466, 0.5889, 0.8663], ["O", 0.5474, 0.6287, 0.6173], ["O", 0.7665, 0.9296, 0.4487], ["Hf", 0.5505, 0.6829, 0.8049], ["O", 0.382, 0.516, 0.437], ["Al", 0.3081, 0.1324, 0.7479], ["Hf", 0.8758, 0.9409, 0.6051], ["Hf", 0.2534, 0.4512, 0.7158], ["Hf", 0.3103, 0.475, 0.5201], ["Hf", 0.8323, 0.715, 0.7283], ["O", 0.9476, 0.2735, 0.8124], ["O", 0.1533, 0.8284, 0.5065], ["Al", 0.9464, 0.216, 0.3885], ["Al", 0.7574, 0.5237, 0.2784], ["O", 0.162, 0.7907, 0.874], ["O", 0.9909, 0.0774, 0.8359], ["Hf", 0.7655, 0.5309, 0.5145], ["O", 0.0405, 0.7873, 0.7132], ["Hf", 0.0297, 0.7493, 0.5706], ["O", 0.4862, 0.0286, 0.6082], ["O", 0.9661, 0.87, 0.5565], ["O", 0.0035, 0.5112, 0.8797], ["Hf", 0.5138, 0.4239, 0.7419], ["O", 0.0794, 0.6484, 0.6212], ["O", 0.3885, 0.0763, 0.7047], ["O", 0.596, 0.9271, 0.3572], ["O", 0.316, 0.7871, 0.5625], ["Al", 0.7389, 0.9337, 0.3767], ["O", 0.2079, 0.5037, 0.7928], ["Hf", 0.8338, 0.2165, 0.7393], ["Al", 0.0736, 0.1656, 0.6989], ["O", 0.4063, 0.5039, 0.7743], ["O", 0.7228, 0.0297, 0.7714], ["Al", 0.7269, 0.4441, 0.6695], ["Al", 0.5251, 0.7181, 0.6702], ["O", 0.1942, 0.9058, 0.6089], ["Al", 0.4276, 0.395, 0.4247], ["O", 0.1455, 0.415, 0.4858], ["Hf", 0.1395, 0.4848, 0.4138], ["O", 0.646, 0.5266, 0.6587], ["O", 0.9494, 0.3467, 0.5955], ["O", 0.8564, 0.5669, 0.7004], ["O", 0.2256, 0.5132, 0.5851], ["O", 0.359, 0.3825, 0.5775], ["O", 0.892, 0.0329, 0.5381], ["Al", 0.3094, 0.4722, 0.8363], ["O", 0.529, 0.3438, 0.4566], ["Al", 0.0737, 0.2357, 0.8213], ["O", 0.7241, 0.1311, 0.5694], ["O", 0.6514, 0.0953, 0.4493], ["Hf", 0.762, 0.0566, 0.5009], ["O", 0.4995, 0.1504, 0.2722], ["O", 0.5966, 0.4213, 0.2912], ["O", 0.7575, 0.6761, 0.4814], ["Hf", 0.2718, 0.6746, 0.628], ["O", 0.5646, 0.5333, 0.3892], ["Al", 0.0969, 0.6819, 0.4696], ["Al", 0.7166, 0.6623, 0.6099], ["O", 0.2191, 0.6458, 0.4682], ["O", 0.4555, 0.7766, 0.4319], ["O", 0.1933, 0.3358, 0.8642], ["O", 0.9203, 0.8228, 0.4122], ["Al", 0.3691, 0.7575, 0.4953], ["O", 0.6837, 0.1617, 0.695], ["Hf", 0.8873, 0.9013, 0.832], ["O", 0.1389, 0.5147, 0.6844], ["O", 0.8367, 0.435, 0.2866], ["O", 0.3993, 0.4125, 0.6825], ["O", 0.964, 0.6123, 0.5122], ["O", 0.8594, 0.0782, 0.3555], ["Hf", 0.5023, 0.9597, 0.4115], ["O", 0.3117, 0.3102, 0.4792], ["O", 0.4824, 0.1479, 0.5131], ["O", 0.6184, 0.7857, 0.7257], ["Hf", 0.2274, 0.1999, 0.6125], ["O", 0.9254, 0.4107, 0.7394], ["O", 0.465, 0.0997, 0.3909], ["H", 0.8618, 0.7174, 0.2396], ["H", 0.8256, 0.3616, 0.2682], ["H", 0.283, 0.5558, 0.3262], ["H", 0.4914, 0.071, 0.263], ["H", 0.5515, 0.1179, 0.8872], ["H", 0.9667, 0.7979, 0.9025], ["H", 0.1762, 0.8513, 0.9015], ["H", 0.05, 0.5994, 0.8894]]}, "structure_after_r2scan": {"lattice_angstrom": [[12.271, 0.0, 0.0], [-6.135, 10.627, 0.0], [0.0, 0.0, 25.053]], "sites_fractional": [["Mo", 0.2, 0.673, 0.0543], ["Te", 0.865, 0.338, 0.9808], ["Te", 0.8645, 0.3377, 0.1251], ["Mo", 0.3674, 0.005, 0.0554], ["Te", 0.0321, 0.676, 0.9848], ["Te", 0.0308, 0.6714, 0.1257], ["Mo", 0.2005, 0.1754, 0.0542], ["Te", 0.8668, 0.8395, 0.9824], ["Te", 0.8653, 0.8409, 0.126], ["Mo", 0.367, 0.5069, 0.0541], ["Te", 0.0327, 0.173, 0.9814], ["Te", 0.0316, 0.1726, 0.1249], ["Mo", 0.5323, 0.8388, 0.0541], ["Te", 0.2008, 0.5069, 0.9821], ["Te", 0.1983, 0.5052, 0.1254], ["Mo", 0.5298, 0.3379, 0.0533], ["Te", 0.2042, 0.009, 0.9845], ["Te", 0.2011, 0.0089, 0.1269], ["Mo", 0.7003, 0.6726, 0.0545], ["Te", 0.3652, 0.3411, 0.9811], ["Te", 0.3666, 0.3405, 0.1262], ["Mo", 0.8653, 0.0058, 0.053], ["Te", 0.5342, 0.6736, 0.9827], ["Te", 0.534, 0.6728, 0.1262], ["Mo", 0.6996, 0.1707, 0.0528], ["Te", 0.366, 0.8393, 0.9825], ["Te", 0.3664, 0.8378, 0.1268], ["Mo", 0.8637, 0.5034, 0.0535], ["Te", 0.5308, 0.1713, 0.983], ["Te", 0.5353, 0.1735, 0.1256], ["Mo", 0.0336, 0.8428, 0.0553], ["Te", 0.6978, 0.5051, 0.9817], ["Te", 0.6958, 0.5014, 0.1248], ["Mo", 0.0317, 0.3394, 0.053], ["Te", 0.6976, 0.0024, 0.9804], ["Te", 0.699, 0.0053, 0.1251], ["Hf", 0.62, 0.9482, 0.8458], ["O", 0.4158, 0.6603, 0.5309], ["Hf", 0.6061, 0.2344, 0.4602], ["O", 0.1011, 0.2954, 0.4019], ["O", 0.6985, 0.3279, 0.6249], ["Hf", 0.0856, 0.8016, 0.8065], ["O", 0.0363, 0.8895, 0.8671], ["O", 0.8002, 0.7695, 0.6599], ["O", 0.785, 0.6325, 0.2288], ["O", 0.1896, 0.9679, 0.7711], ["O", 0.5905, 0.3269, 0.7173], ["Hf", 0.201, 0.9004, 0.6889], ["O", 0.4039, 0.3155, 0.3646], ["Al", 0.74, 0.9381, 0.723], ["O", 0.5756, 0.4643, 0.5594], ["O", 0.3528, 0.6155, 0.6885], ["O", 0.6743, 0.3037, 0.3808], ["Hf", 0.0207, 0.4594, 0.8118], ["O", 0.5573, 0.0603, 0.8618], ["Hf", 0.4789, 0.6604, 0.3874], ["Al", 0.4793, 0.4418, 0.625], ["O", 0.7368, 0.3377, 0.5161], ["O", 0.3766, 0.9096, 0.482], ["O", 0.443, 0.2653, 0.6219], ["Hf", 0.511, 0.2355, 0.3411], ["Hf", 0.8887, 0.8863, 0.4858], ["O", 0.6403, 0.5913, 0.7722], ["Hf", 0.7616, 0.6669, 0.4022], ["O", 0.384, 0.2599, 0.7836], ["O", 0.6751, 0.7655, 0.3728], ["Hf", 0.3153, 0.9607, 0.5482], ["O", 0.8189, 0.6, 0.3384], ["Al", 0.0782, 0.3556, 0.6017], ["O", 0.2679, 0.5843, 0.3661], ["O", 0.8153, 0.6137, 0.5873], ["O", 0.9082, 0.1892, 0.4647], ["O", 0.2598, 0.1129, 0.5588], ["O", 0.2367, 0.7656, 0.6952], ["O", 0.131, 0.3031, 0.6594], ["Hf", 0.5286, 0.1702, 0.663], ["O", 0.4796, 0.8011, 0.8212], ["O", 0.8923, 0.116, 0.7141], ["Al", 0.4921, 0.4636, 0.3283], ["O", 0.8934, 0.7354, 0.8048], ["O", 0.8419, 0.8854, 0.7541], ["Hf", 0.4257, 0.2787, 0.536], ["O", 0.0194, 0.066, 0.6387], ["O", 0.4837, 0.8037, 0.6275], ["Al", 0.5944, 0.9761, 0.6069], ["O", 0.7057, 0.7729, 0.5679], ["O", 0.1948, 0.1333, 0.6965], ["O", 0.7792, 0.5117, 0.4344], ["O", 0.0261, 0.5899, 0.409], ["O", 0.0523, 0.6272, 0.7812], ["Hf", 0.0901, 0.2158, 0.478], ["O", 0.4355, 0.5636, 0.3171], ["O", 0.1182, 0.2576, 0.7594], ["O", 0.7171, 0.9514, 0.6504], ["Hf", 0.0185, 0.5874, 0.702], ["Al", 0.5517, 0.7521, 0.569], ["O", 0.9408, 0.3618, 0.382], ["O", 0.0452, 0.044, 0.4685], ["Al", 0.7832, 0.2912, 0.5785], ["O", 0.6928, 0.8194, 0.8517], ["Hf", 0.8549, 0.4682, 0.3749], ["O", 0.5936, 0.9043, 0.5428], ["O", 0.1137, 0.2542, 0.5594], ["O", 0.4262, 0.5743, 0.8696], ["O", 0.5301, 0.622, 0.6215], ["O", 0.7543, 0.9253, 0.4524], ["Hf", 0.5362, 0.6737, 0.8105], ["O", 0.393, 0.5223, 0.4453], ["Al", 0.29, 0.1255, 0.7485], ["Hf", 0.8575, 0.9293, 0.6102], ["Hf", 0.2362, 0.4433, 0.7187], ["Hf", 0.3031, 0.4736, 0.5239], ["Hf", 0.8143, 0.7014, 0.7314], ["O", 0.9263, 0.2664, 0.8174], ["O", 0.137, 0.824, 0.5089], ["Al", 0.9328, 0.2136, 0.3929], ["Al", 0.7478, 0.523, 0.2783], ["O", 0.2024, 0.7925, 0.8589], ["O", 0.9583, 0.065, 0.8406], ["Hf", 0.7481, 0.5252, 0.5151], ["O", 0.0238, 0.7772, 0.715], ["Hf", 0.0134, 0.7401, 0.5731], ["O", 0.471, 0.0226, 0.6103], ["O", 0.9493, 0.8606, 0.5609], ["O", 0.0217, 0.5225, 0.8838], ["Hf", 0.4956, 0.4144, 0.7452], ["O", 0.0652, 0.6427, 0.6241], ["O", 0.3695, 0.0685, 0.7056], ["O", 0.5784, 0.9118, 0.3622], ["O", 0.2994, 0.783, 0.5658], ["Al", 0.727, 0.9305, 0.381], ["O", 0.1914, 0.495, 0.7949], ["Hf", 0.813, 0.2057, 0.7448], ["Al", 0.0537, 0.1594, 0.7014], ["O", 0.3878, 0.4925, 0.7773], ["O", 0.7071, 0.018, 0.7779], ["Al", 0.7079, 0.4336, 0.6726], ["Al", 0.5092, 0.712, 0.6745], ["O", 0.1768, 0.8992, 0.6114], ["Al", 0.4304, 0.3987, 0.4301], ["O", 0.1428, 0.4162, 0.4872], ["Hf", 0.1233, 0.4834, 0.417], ["O", 0.6286, 0.5178, 0.6626], ["O", 0.9358, 0.3446, 0.5956], ["O", 0.8375, 0.555, 0.7033], ["O", 0.2113, 0.5071, 0.5879], ["O", 0.3426, 0.3751, 0.5814], ["O", 0.872, 0.0195, 0.5432], ["Al", 0.2899, 0.459, 0.8386], ["O", 0.5327, 0.3534, 0.4648], ["Al", 0.0487, 0.2235, 0.8248], ["O", 0.7109, 0.1264, 0.5733], ["O", 0.6372, 0.0855, 0.4525], ["Hf", 0.7508, 0.0525, 0.5053], ["O", 0.4835, 0.1378, 0.2777], ["O", 0.587, 0.4182, 0.2934], ["O", 0.743, 0.6727, 0.4831], ["Hf", 0.2575, 0.6682, 0.631], ["O", 0.563, 0.5332, 0.3917], ["Al", 0.0802, 0.6807, 0.4702], ["Al", 0.6983, 0.6501, 0.6115], ["O", 0.2018, 0.6435, 0.4707], ["O", 0.4414, 0.7712, 0.4375], ["O", 0.1729, 0.3223, 0.8661], ["O", 0.9168, 0.8202, 0.4177], ["Al", 0.3517, 0.7534, 0.4994], ["O", 0.6628, 0.1471, 0.6988], ["Hf", 0.8764, 0.8876, 0.8337], ["O", 0.1234, 0.507, 0.6868], ["O", 0.8259, 0.4331, 0.287], ["O", 0.3811, 0.4023, 0.6855], ["O", 0.9477, 0.6079, 0.5129], ["O", 0.8447, 0.0758, 0.3598], ["Hf", 0.4864, 0.9525, 0.4148], ["O", 0.3055, 0.3074, 0.4817], ["O", 0.4671, 0.1431, 0.5157], ["O", 0.6002, 0.7773, 0.731], ["Hf", 0.2094, 0.1935, 0.6155], ["O", 0.9086, 0.3977, 0.7404], ["O", 0.4592, 0.1033, 0.3973], ["H", 0.8503, 0.7159, 0.2377], ["H", 0.8216, 0.3648, 0.2666], ["H", 0.2793, 0.5473, 0.3336], ["H", 0.4841, 0.0726, 0.2572], ["H", 0.5142, 0.1019, 0.8749], ["H", 0.0891, 0.9172, 0.8986], ["H", 0.2927, 0.8365, 0.8678], ["H", 0.0791, 0.6137, 0.8847]]}, "definitions": "The barrier for holes is the channel's valence edge less the insulator's, and that for electrons is the insulator's conduction edge less the channel's. By our own rule, the glass's valence edge passes over one filled level for every 20 anions, which in oxides usually puts it 0.2 to 0.7 eV under the highest, and with nitrogen can put it further. Its conduction edge passes over up to as many empty levels that are spread over fewer than ten atoms.", "run_times": ["r²SCAN and HSE06 on the channel in our DFT code, 2 runs (3 to 12 atoms): 17 to 235 s each on 16 vCPUs (AMD EPYC, Intel Xeon).", "melt, quench and vibrations of the glass with PET-MAD, 6 runs (112 atoms): 1,629 to 2,533 s each on 4 vCPUs (AMD EPYC).", "r²SCAN relaxation of the glass in our DFT code, 6 runs (112 atoms): 223 to 724 s each on 16 vCPUs (AMD EPYC, Intel Xeon).", "levels of the glass in our DFT code, once with HSE06 and twice with dielectric-dependent PBE0, 6 runs (112 atoms): 414 to 774 s each on 16 vCPUs (AMD EPYC, Intel Xeon).", "melt and quench of the film with PET-MAD, 16 runs (152 atoms): 2,379 to 5,106 s each on 4 vCPUs (AMD EPYC).", "relaxation of the sheet on the film with PET-MAD and D3, 16 runs (188 atoms): 574 to 881 s each on 4 vCPUs (AMD EPYC).", "r²SCAN+rVV10 relaxation of the stack in our DFT code, 16 runs (188 atoms): 121 to 443 s each on 16 vCPUs (AMD EPYC, Intel Xeon)."]}